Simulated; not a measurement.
{"formula": "BiAuCl6", "space_group": "P-1", "property": "surface energy and band edges", "of": {"face": "(0 0 1)", "terminations": ["half a plane of Cl, with Bi at 1.76 Å beneath it as cut", "2 Cl, with AuCl2 at 0.16 Å, half a plane of Cl at 0.30 Å and Bi at 1.73 Å beneath it as cut"]}, "method": {"name": "r²SCAN+rVV10 on a slab", "program": "dft"}, "notes": ["The cut isn't flat, but goes round some atoms.", "The cut breaks 6.1 Bi–Cl (2.84 to 3.04 Å) bonds per nm², for the two new faces together.", "The slab's two sides differ, so its energy and stress are their means, and any pair of numbers is in the order of the terminations.", "The slab is bare and stoichiometric. A learned potential (PET-OMat) chose its cut.", "The values leave out spin–orbit coupling.", "The remaining notes are on the crystal's structure and ground state.", "In our tests on compounds of Rh, Ir, Pd, Pt or Au with oxygen or a halogen, the gap in r²SCAN+rVV10 was typically 30 to 50% narrower than HSE06's, which may itself be too wide."], "caution": "Some of these results are doubtful; see the notes after them.", "values": {"mean_surface_energy_J_per_m2": null, "ionisation_energy_eV": null, "electron_affinity_eV": null}, "structure": {"cell": {"a": 6.869, "b": 10.105, "c": 13.688, "alpha": 105.51, "beta": 94.56, "gamma": 109.81}, "sites": [["Bi", "2i", 0.0259, 0.6866, 0.1297], ["Bi", "2i", 0.4069, 0.0737, 0.3791], ["Au", "1a", 0, 0, 0], ["Au", "1h", 0.5, 0.5, 0.5], ["Au", "2i", 0.2987, 0.6358, 0.7672], ["Cl", "2i", 0.0114, 0.942, 0.2754], ["Cl", "2i", 0.0472, 0.4661, 0.2176], ["Cl", "2i", 0.2249, 0.2857, 0.4896], ["Cl", "2i", 0.2427, 0.9522, 0.5146], ["Cl", "2i", 0.246, 0.9024, 0.0342], ["Cl", "2i", 0.2575, 0.1995, 0.9767], ["Cl", "2i", 0.2503, 0.8445, 0.7537], ["Cl", "2i", 0.2688, 0.5657, 0.0206], ["Cl", "2i", 0.2714, 0.6209, 0.4983], ["Cl", "2i", 0.342, 0.4218, 0.7739], ["Cl", "2i", 0.3564, 0.2619, 0.2473], ["Cl", "2i", 0.4086, 0.8145, 0.261]], "relaxed_in": "r²SCAN+rVV10", "starting_structure": "a measured one from the Crystallography Open Database", "slab": {"atoms": 64, "thickness_A": 25.9, "surface_cell": {"a": 6.87, "b": 10.11, "gamma": 109.8}}}, "ground_state": {"method": "r²SCAN+rVV10", "program": "dft", "energy_above_hull_meV_per_atom": 0, "magnetic_order": "none"}, "notes_on_the_results": {"notes": ["As cut, the slab has an electric field inside, from a polar cut or from charge that passes between its sides, and it wasn't relaxed. Another termination of this face needn't have one. Such a field tilts a slab's levels, and makes its energy depend on its thickness. So its figures are unreliable, and none is given as a value."], "on_the_method": {"known_error": "None applies, since it gives no value."}}, "run_times": {"this_property": ["The learned potential PET-OMat, first guess at the structure, which DFT may not use (32 atoms): 12 s on 4 vCPUs (Intel Xeon).", "The learned potential PET-OMat, screening and relaxations of candidate slabs, 5 runs: from 3.0 min (at most 128 atoms, 1 face) to 8.8 min (at most 128 atoms, 13 faces) on 16 vCPUs, summing to 24 min.", "r²SCAN+rVV10 relaxation in a fixed cell, 7 runs (cell with vacuum): from 2.0 min (64 atoms, 4 k-points, 9 steps) to 9.5 min (192 atoms, 4 k-points, 11 steps) on 16 vCPUs, summing to 32 min.", "r²SCAN+rVV10 single point, 26 runs: from 10 s (32 atoms, 12 k-points) to 8.8 min (96 atoms, 24 k-points, cell with vacuum) on 16 vCPUs, summing to 61 min.", "r²SCAN+rVV10 single point with band energies, 5 runs: from 14 s (32 atoms, 18 k-points, bands at 1 k-point) to 10 min (192 atoms, 4 k-points, bands at 10 k-points, cell with vacuum) on 16 vCPUs (Intel Xeon), summing to 19 min.", "HSE06 single point with band energies (32 atoms, 8 k-points, bands at 3 k-points): 43 s on 32 vCPUs (Intel Xeon).", "HSE06 single point, 3 runs (cell with vacuum): from 5.2 min (96 atoms, 2 k-points) to 23 min (96 atoms, 4 k-points) on 16 vCPUs (Intel Xeon), summing to 41 min.", "Together these used 48 vCPU-hours.", "These runs were for 8 cuts of its faces together."]}}